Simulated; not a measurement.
{"formula": "Ca3TeS2", "space_group": "P-3m1", "property": "lattice thermal conductivity", "of": {"temperature_K": 300}, "method": {"name": "the phonons' Boltzmann equation with three-phonon, four-phonon and isotope scattering, and wave-like tunnelling between branches, on forces from r²SCAN+rVV10", "program": "The DFT code, phono3py 4.13 and FourPhonon 1.3, with our own scripts for the force constants", "known_error": "In our test of r²SCAN near 300 K on 44 crystals that are bonded in three dimensions, it lay typically 13% above single crystals' measured values and 50% above polycrystals', and one in ten was off by a factor of 2."}, "notes": ["Te and S are ordered here on sites with like surroundings, over which a real sample may mix them at random. The conductivity is the ordered model's. Scattering by disorder is left out, so the disordered alloy's may be several times lower, above all where it mixes unlike masses.", "The conductivity is a mean over directions, for the perfect lattice as it is at 0 K, whether or not that survives to this temperature.", "The force constants were fitted to the forces in 124 randomly displaced supercells, with Born charges found by perturbation theory with r²SCAN.", "The strongest bonds set the cubic forces' share, which says little of a loosely held atom.", "The carriers' medians are weighted by the heat that each mode carries, and that of the free path needn't be the product of the other two. These medians follow whichever modes still carry the heat, so more scattering can raise them.", "Branches are counted from the lowest at each wavevector.", "The phonons' mesh has 2,023 wavevectors, and a listed mode's share of the heat is that of all its equivalent wavevectors together. The modes nearest Γ also stand for the longer waves that the mesh misses, so their shares, and those of the lowest frequencies, depend on the mesh.", "Tunnelling between branches is in the conductivity, and is left out of the shares of the heat and of the medians.", "An element's sites are numbered in the order in which the structure lists them.", "Wavevectors q are in the reciprocal axes of the conventional cell.", "The values leave out spin–orbit coupling.", "The remaining notes are on the crystal's structure and ground state.", "The gap in r²SCAN+rVV10 is typically 20 to 30% too narrow, by our tests.", "With spin–orbit coupling a gap in r²SCAN+rVV10 is usually too narrow, so it needn't be nearer the real one than the gap without."], "structure": {"cell": {"a": 4.16, "c": 10.266}, "sites": [["Ca", "1a", 0, 0, 0], ["Ca", "2d", "1/3", "2/3", 0.3102], ["Te", "1b", 0, 0, 0.5], ["S", "2d", "1/3", "2/3", 0.8445]], "relaxed_in": "r²SCAN+rVV10", "starting_structure": "a calculated one from the Open Quantum Materials Database"}, "values": {"conductivity_W_per_m_K": 6.6, "conductivity_by_axis_W_per_m_K": {"a": 7.1, "b": 7.1, "c": 5.6}, "isotopically_pure_conductivity_W_per_m_K": 6.9, "conductivity_in_100_nm_grains_W_per_m_K": 4.5, "conductivity_by_axis_within_one_100_nm_grain_W_per_m_K": {"a": 5.2, "b": 5.2, "c": 3.1}, "frequency_below_which_heat_is_carried_in_100_nm_grains_cm-1": {"50%": 105, "90%": 194}, "percent_of_heat_by_the_lowest_three_branches_in_100_nm_grains": 46, "lattice_thermal_diffusivity_mm2_per_s": 4.3, "isochoric_heat_capacity_MJ_per_m3_K": 1.52, "heat_carriers": {"median_free_path_nm": 23, "median_speed_km_per_s": 2.4, "median_lifetime_ps": 10.0, "percent_of_heat_capacity_that_carries_half_the_heat": 2.9}, "frequency_below_which_heat_is_carried_cm-1": {"50%": 72, "90%": 175}, "percent_of_heat_by_frequency_cm-1": {"0 to 25": 15, "25 to 50": 22, "50 to 75": 15, "75 to 100": 11, "100 to 125": 9, "125 to 150": 12, "150 to 175": 7, "175 to 200": 4, "200 to 225": 2, "over 225": 5}, "percent_of_heat_by_branch": {"1": 26, "2": 17, "3": 17, "4": 9, "5": 8, "6": 6, "7 to 18": 17}, "modes_that_carry_the_most_heat": [{"branch": 2, "at": "q = (1/17, 0, 1/7)", "equivalent_wavevectors": 6, "frequency_cm-1": 22, "speed_km_per_s": 2.9, "lifetime_ps": 250, "percent_of_heat": 4.1}, {"branch": 1, "at": "q = (1/17, 0, 1/7)", "equivalent_wavevectors": 6, "frequency_cm-1": 21, "speed_km_per_s": 2.8, "lifetime_ps": 260, "percent_of_heat": 4.0}, {"branch": 3, "at": "q = (0, 0, 1/7)", "equivalent_wavevectors": 2, "frequency_cm-1": 24, "speed_km_per_s": 5.2, "lifetime_ps": 200, "percent_of_heat": 3.8}, {"branch": 1, "at": "q = (1/17, 1/17, 0)", "equivalent_wavevectors": 6, "frequency_cm-1": 28, "speed_km_per_s": 2.9, "lifetime_ps": 150, "percent_of_heat": 2.2}, {"branch": 3, "at": "q = (1/17, 0, 0)", "equivalent_wavevectors": 6, "frequency_cm-1": 29, "speed_km_per_s": 5.4, "lifetime_ps": 29, "percent_of_heat": 2.0}, {"branch": 1, "at": "q = (0, 1/17, 2/7)", "equivalent_wavevectors": 6, "frequency_cm-1": 32, "speed_km_per_s": 2.9, "lifetime_ps": 110, "percent_of_heat": 1.5}, {"branch": 3, "at": "q = (0, 1/17, 1/7)", "equivalent_wavevectors": 6, "frequency_cm-1": 38, "speed_km_per_s": 5.1, "lifetime_ps": 26, "percent_of_heat": 1.4}, {"branch": 1, "at": "q = (1/17, 1/17, 2/7)", "equivalent_wavevectors": 12, "frequency_cm-1": 38, "speed_km_per_s": 2.7, "lifetime_ps": 58, "percent_of_heat": 1.2}], "heat_capacity_weighted_anharmonic_linewidth_percent_of_frequency": 0.99, "cubic_forces_at_classical_thermal_displacements_percent_of_harmonic": 18, "four_phonon_percent_of_heat_carrying_phonons_scattering": 9, "tunnelling_percent_of_conductivity": 2}, "ground_state": {"method": "r²SCAN+rVV10", "program": "dft", "energy_above_hull_meV_per_atom": 46, "magnetic_order": "none"}, "notes_on_the_results": {"notes": ["The conductivity would be 13% higher without four-phonon scattering, and 2% lower in the relaxation-time approximation.", "Our own correction for the longest sound waves, which phono3py's mesh samples poorly, gives 8% of the conductivity.", "The grains' walls are taken to scatter every phonon. The conductivity in grains includes 0.14 W/(m K) of tunnelling, which was calculated again with the walls' scattering added to the modes' widths. The values by axis within one grain include tunnelling.", "By the fitted force constants, the lowest optical mode at Γ is 98 cm⁻¹, moving the atoms mostly perpendicular to c, with 44% of its kinetic energy on Te, 35% on Ca (35% on Ca1) and 21% on S; and the lowest mode of the waves that double the cell, at A, is 50 cm⁻¹, moving the atoms mostly perpendicular to c, with 70% of its kinetic energy on Te and 25% on Ca (25% on Ca2). A mode can be low because its atoms are heavy, so these shares needn't show which atom is held most loosely.", "A separate calculation of its harmonic spectrum, by frozen waves, found no imaginary mode at its own wavevectors."]}, "run_times": {"this_property": ["Drawing of randomly displaced supercells: 1 s on 4 vCPUs (AMD EPYC).", "r²SCAN+rVV10 single point, 72 runs: from 6 s (30 atoms, 8 k-points) to 20 s (30 atoms, 36 k-points) on 16 vCPUs (AMD EPYC), summing to 11 min.", "r²SCAN+rVV10 single point, 56 runs: from 11 s (18 atoms, 18 k-points) to 21 s (24 atoms, 12 k-points) on 4 vCPUs (AMD EPYC), summing to 15 min.", "r²SCAN DFPT permittivity and Born charges with their ground state (6 atoms, 144 k-points, further k-points of its own for the field's response): 16 s on 16 vCPUs (AMD EPYC).", "phono3py and FourPhonon, phonon Boltzmann transport with three-phonon scattering and randomly sampled four-phonon processes, after a fit of force constants to given forces (6 atoms, 2,023 three-phonon q-points): 2.7 min on 16 vCPUs (AMD EPYC).", "Together these used 4.8 vCPU-hours."]}}